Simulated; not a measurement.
{"formula": "NiTi2S4", "space_group": "Fd-3m", "property": "electric field gradients and quadrupole couplings", "method": {"name": "r²SCAN", "program": "dft", "known_error": "In our tests on 74 crystals, 83 quadrupole couplings of various elements lay typically 10% from the measured ones, and within 25% four times in five, though small ones can be far off."}, "notes": ["The gradients are for atoms at rest. Vzz is the tensor's principal value of largest size. A coupling is the size of eQVzz/h, for the isotope's tabulated quadrupole moment Q (Stone, IAEA, INDC(NDS)-0833, 2021)."], "caution": "Some of these results are doubtful; see the notes after them.", "values": {"sites": {"Ni": {"Vzz_1e21_V_per_m2": 0.0}, "Ti": {"Vzz_1e21_V_per_m2": 1.29, "asymmetry": 0.0, "Vzz_axis": "along ⟨111⟩", "isotope": "49Ti", "quadrupole_coupling_size_MHz": 7.68, "highest_NQR_line_MHz": 1.65}, "S": {"Vzz_1e21_V_per_m2": 1.68, "asymmetry": 0.0, "isotope": "33S", "quadrupole_coupling_size_MHz": 2.83, "highest_NQR_line_MHz": 1.41}}}, "structure": {"origin_choice": 2, "cell": {"a": 9.857}, "sites": [["Ni", "8a", 0.125, 0.125, 0.125], ["Ti", "16d", 0.5, 0.5, 0.5], ["S", "32e", 0.2522, 0.2522, 0.2522]], "relaxed_in": "r²SCAN", "starting_structure": "a calculated one from the Alexandria database"}, "ground_state": {"method": "r²SCAN", "program": "dft", "energy_above_hull_meV_per_atom": 0, "magnetic_order": "none"}, "notes_on_the_results": {"notes": ["Among the atoms of Ti, Vzz lies along 4 different directions.", "At S, a coarser mesh of k-points may change the gradient by up to a quarter, or by 0.04 × 10²¹ V/m² where it is small."]}, "run_times": {"this_property": ["r²SCAN single point with electric field gradients, 2 runs (14 atoms): 16 s (7×7×7 k-mesh) and 25 s (9×9×9 k-mesh) on 4 vCPUs (Intel Xeon)."]}}